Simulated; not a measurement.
{"formula": "RbLiPaS3", "space_group": "P2_1/m", "property": "magnetic ordering temperature, exchange couplings and magnons", "method": {"name": "r²SCAN linear response, with a classical Monte Carlo", "program": "The DFT code and UppASD 6.0.2", "known_error": "Our tests had too few crystals with such spins to give its error."}, "notes": ["These values belong to the calculated collinear order, which may well not be the real one, and another order would have others.", "The spins are turned slightly, with all the electrons free to relax, and the energy is mapped on E = −Σ J e·e over pairs of unit vectors, so a positive J favours parallel spins.", "The response is on a k-mesh of 40 points, with 252 empty bands and a smearing of 0.05 eV.", "The Curie–Weiss temperature is much rougher than an ordering temperature, and can have the wrong sign where couplings compete.", "With the same couplings, quantum spins S would have mean-field and Curie–Weiss temperatures (S + 1)/S times as large as these classical ones.", "The remaining notes are on the crystal's structure and ground state.", "Few compounds of Pa have been made, so a missing competing phase is likelier than usual.", "A partly filled 5f shell has several states in r²SCAN, and a calculation can end in one that is up to 0.1 eV per atom above the lowest, with another gap and another ranking of the magnetic orders.", "r²SCAN puts the filled 5f levels of protactinium too high and the empty ones too low, so the real gap may be much wider than r²SCAN's.", "With spin–orbit coupling a gap in r²SCAN+rVV10 is usually too narrow, so it needn't be nearer the real one than the gap without.", "r²SCAN+rVV10 can choose the wrong magnetic order, or give one to a crystal that really has none."], "caution": "Some of these results are doubtful; see the notes after them.", "structure": {"cell": {"a": 8.883, "b": 4.14, "c": 9.216, "beta": 106.48}, "sites": [["Rb", "2e", 0.2067, 0.25, 0.2555], ["Li", "2e", 0.078, 0.25, 0.5934], ["Pa", "2e", 0.6807, 0.25, 0.1574], ["S", "2e", 0.1277, 0.25, 0.8676], ["S", "2e", 0.5327, 0.25, 0.8446], ["S", "2e", 0.8034, 0.25, 0.4546]], "relaxed_in": "r²SCAN+rVV10", "starting_structure": "a calculated one from the Alexandria database"}, "values": {"neel_temperature_K": null}, "ground_state": {"method": "r²SCAN+rVV10", "program": "dft", "energy_above_hull_meV_per_atom": 30, "magnetic_order": "antiferromagnetic"}, "notes_on_the_results": {"notes": ["Because of the f moments of Pa, none of the figures below is given as a value.", "In this calculation it is an insulator. Its spins are Pa 1.00 μB, with what they induce around them. Spin–orbit coupling is left out, and the functional describes the f moments of Pa badly, so what follows may be far from the truth.", "The chief couplings in meV, each with the first atom's number of such neighbours and how their spins lie: Pa–Pa −0.32 (2 at 4.14 Å, opposed), +1.25 (2 at 4.21 Å, half opposed), +0.21 (1 at 7.21 Å, parallel), +0.15 (1 at 7.21 Å, opposed), +0.03 (2 at 7.36 Å, half opposed), +0.03 (2 at 7.48 Å, half opposed).", "All of one atom's couplings add up to: Pa +0.63 meV. In such a sum each counts as positive where it favours this order. The model fades them out between 7 and 14 Å, and each sum is of the faded ones, though the chief couplings are given whole. Pairs that the crystal's symmetry relates have different couplings in this order, which no Heisenberg model on a rigid lattice would give. The couplings are therefore averaged, and then add up to: Pa +0.56 meV. In the model, parallel spins lie 0.85 meV per spin below this order, with the structure held.", "Cooled in UppASD, the model ends in another collinear order, 0.85 meV per spin below this order. That gain is 75.2% of the cooled state's energy. In that state the Pa–Pa pairs at 4.14 Å that are opposed in this order have a mean cosine of +1.00, and the Pa–Pa pairs at 4.21 Å that are opposed in this order have a mean cosine of +1.00. That is for the averaged couplings. With those that were calculated, a small turn lowers this order's energy markedly, so a canted state or another order may lie lower.", "In a classical Monte Carlo (UppASD) the cooled state orders at 2.6 K, against 8.8 K in mean field. That state isn't the collinear order that was calculated. Couplings from small turns may not hold so far from the calculated order, so they suggest only that turning some spins would lower it. The Curie–Weiss temperature is +8.8 K for these classical spins.", "In our tests this response put near neighbours' couplings up to about 4 meV too far in favour of the order that it started from. With couplings as weak as these, that can decide whether the order is stable, and raise its temperature and its magnons' energies and speeds.", "The remaining notes are on the crystal's structure and ground state.", "The crystal lies 30 meV per atom above another structure of this formula, one from OQMD in space group Cmcm.", "The ground state's moments on protactinium are the spins alone, without the orbital moments that spin–orbit coupling brings. The real moments on protactinium, and their order, may be quite different, or they may vanish."]}, "run_times": {"this_property": ["r²SCAN single point (24 atoms, 24 k-points, spin-polarised, light settings): 14 s on 16 vCPUs (Intel Xeon).", "r²SCAN single point with exchange couplings (24 atoms, 40 k-points, spin-polarised): 12 min on 32 vCPUs (Intel Xeon).", "UppASD, classical Heisenberg Monte Carlo temperature scan with the model's ground state (4 spins and 136 couplings per cell, supercells of some thousands of spins): 34 s on 16 vCPUs (AMD EPYC).", "Together these used 6.7 vCPU-hours."]}}